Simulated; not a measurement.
{"formula": "Y3Au4Zn4", "space_group": "Immm", "property": "orbital make-up of the electronic states", "method": {"name": "r²SCAN, with Löwdin's projections of the states", "program": "our DFT code", "known_error": "In our tests on 61 crystals, our DFT code and VASP agreed within 0.05 eV on a centre and 1 point on a share nine times in ten, but another choice of orbitals often changes a share by 10 to 60% of itself, and typically moves a centre by 0.1 eV, or by 0.3 for an early metal's d and 0.7 for a metal's p."}, "notes": ["Our DFT code projects the states on free atoms' orbitals, made orthogonal by Löwdin's method, and our own script averages over energy, so counts and shares are approximate.", "A shell's centre is the mean energy of the middle 80% of its filled states, over all its element's atoms, and its marks are the means around their 10% and 90% points. Its count includes its share of the bonds, so a formally empty shell has one too.", "In our tests against measurement (in arXiv:1505.05245 and arXiv:2007.11150), r²SCAN put the d states of Zn and Cd 1.6 to 3.2 eV too high.", "Energies are from the Fermi level, and states are counted down to −12 eV, or −17 for Y 4d and Zn 3d. A shell may have gaps between its marks, so its centre is a mean and needn't be a level. Weight in a distant band can pull a mark far out, and the centre too.", "Densities of states are of both spins, and are converged to about 5%, except beside narrow peaks and in dips. Those at the Fermi level are averaged over about 0.1 eV, so beside a steep edge they take in its tail.", "The d shell of Y is wide enough to take in part of the neighbours' states, so its weight in the filled states and at the Fermi level can be too high.", "These states are calculated without spin–orbit coupling, which would split Au 5d."], "caution": "Some of these results are doubtful; see the notes after them.", "structure": {"cell": {"a": 3.622, "b": 4.402, "c": 27.653}, "sites": [["Y", "2a", 0, 0, 0], ["Y", "4j", 0.5, 0, 0.3557], ["Au", "4i", 0, 0, 0.4497], ["Au", "4j", 0.5, 0, 0.1884], ["Zn", "4i", 0, 0, 0.2576], ["Zn", "4j", 0.5, 0, 0.0957]], "relaxed_in": "r²SCAN", "starting_structure": "a calculated one from the Alexandria database"}, "values": {"filled_shells": {"Y 4d": {"electrons_per_atom": 2.3, "centre_eV": -2.52, "lower_mark_eV": -6.2, "upper_mark_eV": -0.3}, "Au 5d": {"electrons_per_atom": 9.7, "centre_eV": -5.06, "lower_mark_eV": -6.5, "upper_mark_eV": -4.0}, "Zn 3d": {"electrons_per_atom": 10.0, "centre_eV": -7.49, "lower_mark_eV": -7.8, "upper_mark_eV": -6.6}}, "states_at_the_fermi_level_per_eV_per_atom": 0.49, "mean_states_per_eV_per_atom_in_ranges_from_the_fermi_level": {"−1.5 to 0 eV": 0.44, "−0.3 to 0 eV": 0.49, "0 to 0.3 eV": 0.57, "0 to 1.5 eV": 0.51}, "shares_at_the_fermi_level_percent": {"Y 4d": 49, "Au 5d": 5, "Zn 3d": 1, "the rest": 46}, "states_at_the_fermi_level_per_eV_per_atom_of_its_element": {"Y 4d": 0.88, "Au 5d": 0.062, "Zn 3d": 0.007}}, "ground_state": {"method": "r²SCAN", "program": "our DFT code", "energy_above_hull_meV_per_atom": 19, "magnetic_order": "none"}, "notes_on_the_results": {"notes": ["Within 1.5 eV of the Fermi level the density of states, per eV and atom and averaged over about 0.1 eV, is highest (0.62) at +0.95 eV. Within 1.5 eV of the Fermi level it is lowest (0.24) at the lower end of that range.", "The rest of the states lies in shells that aren't named, such as most elements' outer s, or in no orbital, as between the atoms. At the Fermi level it is so large that the named shells are a poor description. Most metals' empty p shells aren't projected on, so their neighbours' counts and shares take in part of that weight."]}, "run_times": {"this_property": ["Our DFT code, r²SCAN single point with density of states (11 atoms, 10×10×10 k-mesh, 18×18×18 k-mesh for the density of states): 99 s on 16 vCPUs (AMD EPYC)."]}}